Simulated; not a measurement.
{"formula": "LaTaSi", "space_group": "P4/nmm", "property": "altermagnetism and spin splitting", "method": {"name": "r²SCAN", "program": "dft", "known_error": "Its classing of a given order agreed with a second analysis for all 137 antiferromagnets in our tests, so it is as sure as the calculated order and structure."}, "notes": ["In the calculated order, spins are opposed in half of the La–La pairs at 3.85 Å and in half at 4.06 Å. The real crystal's pattern can be another.", "The values leave out spin–orbit coupling.", "The remaining notes are on the crystal's structure and ground state.", "r²SCAN can give a metal moments that are too large, or that the real one lacks, and can choose the wrong order."], "caution": "The crystal's structure or ground state is in some doubt; see the notes after the results.", "structure": {"origin_choice": 2, "cell": {"a": 4.06, "c": 8.467}, "sites": [["La", "2c", 0.25, 0.25, 0.3489], ["Ta", "2a", 0.75, 0.25, 0], ["Si", "2c", 0.25, 0.25, 0.7912]], "relaxed_in": "r²SCAN", "starting_structure": "a calculated one from the Alexandria database"}, "values": {"is_altermagnet": false}, "ground_state": {"method": "r²SCAN", "program": "dft", "energy_above_hull_meV_per_atom": 40, "magnetic_order": "antiferromagnetic"}, "notes_on_the_results": {"notes": ["It isn't an altermagnet, since a translation takes one spin's atoms to the other's, which makes the two spins' bands the same at every k-point. None of the orders that were searched is one.", "The remaining notes are on the crystal's structure and ground state.", "In its magnetic order, a distortion strains the crystal by up to 0.5% and shifts atoms by up to 0.01 Å, which is averaged out in the structure that is given."]}}